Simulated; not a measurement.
{"material": "amorphous La₀.₇Zr₀.₃O₁.₆₅ on monolayer WS₂", "family": "amorphous insulators on monolayer channels", "design": {"channel": "WS2", "host": "La", "guest": "Zr", "share": 0.3, "nitrogen": 0}, "what": "one periodic stack of partly crystallised La₀.₇Zr₀.₃O₁.₆₅ and monolayer WS₂, with two interfaces", "formula": "La28W12Zr12H8O70S24", "method": "A stack is periodic, with one perfect trigonal prismatic sheet of 12 formula units between the two faces of a film of the insulator. The film was melted and quenched alone by the learned potential PET-MAD, with every mass set to 25 u, and four hydrogens on each face, which extra anions balance (two H₂O in an oxide). Restraints kept it within 21 Å, the anions apart, and each hydrogen on an anion near its face. That potential, with D3's dispersion, laid the sheet on the film and set the stack's height. Then r²SCAN+rVV10 relaxed its atoms for up to about eight steps at Γ, and r²SCAN at one other k-point lined up the sheet and the film's middle by the potentials at their atoms. The insulator's edges are medians over 6 cells of the glass alone, which PET-MAD quenched and r²SCAN relaxed. They are from PBE0 with 1/ε∞ of exact exchange, in one snapshot of PET-MAD's zero-point and 300 K vibrations. The sheet is cut from the 2H crystal, as r²SCAN+rVV10 relaxes that. Its edges are the free sheet's in HSE06, each moved as spin–orbit coupling moves r²SCAN's. The code is our DFT code, but for the crystal, the spin–orbit shifts and the glass's ε∞, which are VASP's.", "check_against_measurements": {"summary": "This method failed its check, against 20 barriers for holes by photoemission on MoS₂ and WS₂ of one or more layers. A change of insulator was 1.31 eV off (root mean square), where 0.5 was allowed and predicting no change gives 1.28. The values were 1.0 eV off, and the worst, one each of TiO₂ and ZnO, 2.5 eV. Three changes of channel on silica were 0.95 eV off, against 0.57. Six conduction edges by internal photoemission were from 0.4 eV too low to 1.4 eV too high. These figures are from before hydrogen was tethered to the anions in the melt. The channel's gap, which the barrier for electrons subtracts, is unchecked, as are the density, the permittivity and the bonds.", "properties": {}}, "caveats": ["The barriers rest on the dipoles of the film's faces, which the potential and the assumed amount of hydrogen set, and the standard errors leave that out. The potential feels no long-range field, and nothing keeps a film unpolarised. So a stack's barriers are for the film's middle, between faces whose own can differ by 2 eV. An insulator that is grown on a sheet may meet it quite differently, and its screening of the sheet's gap isn't included.", "A stack has a gap if r²SCAN gives it over 0.3 eV at its one k-point. The others are averaged in, and the mean is unsound if they are the majority.", "By our own rule, a cell is partly crystallised if its cations' strongest Bragg peak is over half a perfect crystal's. Glassy ones have 0.15 to 0.4 of it, and some lie between.", "The hybrid's gaps of these glasses can miss those of real films by about 2 eV either way. Silica's is 9.9 eV against a measured 8.9 (Afanas'ev and Stesmans, 2000).", "The quick quench leaves defects in some films, such as molecules of water, or silicon with under four anions."], "caution": "Some of these results are doubtful; see the notes after them.", "this_stack": {"electron_barrier_ev": 2.87, "hole_barrier_ev": 0.51, "r2scan_gap_at_one_k_point_ev": 1.622}, "mean_of_all_stacks": {"electron_barrier_ev": 3.221, "hole_barrier_ev": 0.154, "percent_with_a_gap": 100.0}, "partly_crystallised": true, "strongest_bragg_peak_of_the_cations": 0.695, "closest_pair_across_without_hydrogen": {"atoms": "S–O", "angstrom": 2.97}, "hydrogens_on_no_anion": 0, "oxygens_with_two_or_more_hydrogens": 0, "quench_ps": 15.0, "structure_from_learned_potential": {"lattice_angstrom": [[10.97, 0.0, 0.0], [-5.485, 9.5, 0.0], [0.0, 0.0, 25.134]], "sites_fractional": [["W", 0.1691, 0.6791, 0.0635], ["S", 0.8356, 0.342, 0.0], ["S", 0.8329, 0.341, 0.1227], ["W", 0.3351, 0.0097, 0.0626], ["S", 0.0027, 0.677, 0.0006], ["S", 0.9988, 0.6756, 0.1242], ["W", 0.1684, 0.176, 0.0627], ["S", 0.8351, 0.8426, 0.0001], ["S", 0.8338, 0.8418, 0.1243], ["W", 0.3364, 0.5105, 0.0634], ["S", 0.002, 0.176, 0.0002], ["S", 0.0006, 0.1756, 0.1241], ["W", 0.501, 0.8422, 0.0629], ["S", 0.1693, 0.5132, 0.0028], ["S", 0.1679, 0.5108, 0.1242], ["W", 0.5015, 0.3422, 0.0626], ["S", 0.1682, 0.0099, 0.0004], ["S", 0.1681, 0.0097, 0.1248], ["W", 0.6677, 0.6757, 0.0623], ["S", 0.3343, 0.3435, 0.0009], ["S", 0.3344, 0.3424, 0.1254], ["W", 0.8342, 0.0085, 0.0625], ["S", 0.5005, 0.6753, 0.0007], ["S", 0.5027, 0.6766, 0.1253], ["W", 0.6663, 0.1743, 0.062], ["S", 0.3346, 0.8424, 0.0005], ["S", 0.3353, 0.8445, 0.1254], ["W", 0.8336, 0.5089, 0.0619], ["S", 0.5009, 0.1761, 0.9999], ["S", 0.5018, 0.1762, 0.1247], ["W", 0.0014, 0.8437, 0.0625], ["S", 0.6667, 0.509, 0.0001], ["S", 0.6685, 0.5093, 0.1245], ["W", 0.0015, 0.3424, 0.0625], ["S", 0.668, 0.0079, 0.0002], ["S", 0.6681, 0.0095, 0.1249], ["O", 0.6627, 0.719, 0.8812], ["O", 0.296, 0.3387, 0.5537], ["La", 0.3652, 0.8886, 0.68], ["O", 0.134, 0.4539, 0.247], ["La", 0.2186, 0.6617, 0.316], ["La", 0.3708, 0.5814, 0.5972], ["La", 0.0821, 0.898, 0.7881], ["O", 0.5388, 0.3914, 0.4655], ["O", 0.2445, 0.3595, 0.4502], ["O", 0.8066, 0.0767, 0.657], ["O", 0.6573, 0.2715, 0.2777], ["O", 0.4657, 0.7603, 0.3949], ["La", 0.7681, 0.2376, 0.8031], ["Zr", 0.0669, 0.9317, 0.6472], ["O", 0.9614, 0.4847, 0.3275], ["La", 0.6426, 0.9309, 0.4567], ["O", 0.123, 0.8314, 0.7018], ["O", 0.9719, 0.7823, 0.4675], ["O", 0.8797, 0.5368, 0.6493], ["Zr", 0.2798, 0.3305, 0.3637], ["O", 0.3419, 0.6513, 0.8425], ["La", 0.0155, 0.266, 0.5193], ["O", 0.7995, 0.5144, 0.4259], ["O", 0.2901, 0.0831, 0.6393], ["O", 0.5911, 0.8478, 0.7829], ["O", 0.7981, 0.5727, 0.2687], ["O", 0.9572, 0.6448, 0.7963], ["Zr", 0.7111, 0.5711, 0.6539], ["La", 0.6799, 0.4264, 0.3431], ["La", 0.0756, 0.5885, 0.8758], ["O", 0.4798, 0.7381, 0.5251], ["La", 0.0367, 0.5523, 0.7311], ["O", 0.3754, 0.9239, 0.3271], ["O", 0.9921, 0.4158, 0.8155], ["O", 0.8811, 0.1029, 0.8306], ["O", 0.4709, 0.2184, 0.5468], ["Zr", 0.4093, 0.2896, 0.6123], ["O", 0.8714, 0.2015, 0.2763], ["O", 0.5803, 0.3402, 0.6617], ["La", 0.6191, 0.0617, 0.3094], ["O", 0.0596, 0.8551, 0.3435], ["O", 0.7658, 0.1302, 0.5261], ["O", 0.5219, 0.7558, 0.6578], ["La", 0.0549, 0.1732, 0.2496], ["O", 0.9873, 0.9457, 0.2354], ["La", 0.9429, 0.2926, 0.3687], ["O", 0.5791, 0.5329, 0.5923], ["O", 0.6521, 0.6119, 0.7229], ["La", 0.3571, 0.9671, 0.5462], ["Zr", 0.9428, 0.7792, 0.2774], ["Zr", 0.5883, 0.7054, 0.3517], ["O", 0.0212, 0.0289, 0.7075], ["La", 0.2818, 0.9581, 0.3973], ["O", 0.4736, 0.0107, 0.4672], ["O", 0.5762, 0.9777, 0.8684], ["O", 0.2184, 0.1345, 0.8017], ["O", 0.6368, 0.3427, 0.7954], ["La", 0.6807, 0.2777, 0.4747], ["O", 0.8417, 0.7887, 0.6452], ["O", 0.4211, 0.4326, 0.7974], ["Zr", 0.0102, 0.9389, 0.523], ["O", 0.8405, 0.838, 0.7978], ["O", 0.6959, 0.7505, 0.423], ["Zr", 0.3413, 0.2583, 0.4842], ["O", 0.0771, 0.1771, 0.3459], ["O", 0.7939, 0.845, 0.5289], ["La", 0.1308, 0.2874, 0.8213], ["O", 0.0814, 0.8209, 0.5792], ["O", 0.8542, 0.3065, 0.7168], ["La", 0.9316, 0.9407, 0.3898], ["La", 0.6877, 0.9211, 0.5897], ["O", 0.2138, 0.6651, 0.6324], ["La", 0.428, 0.2499, 0.7552], ["O", 0.2136, 0.4762, 0.3646], ["O", 0.9907, 0.0731, 0.472], ["La", 0.2988, 0.6, 0.4515], ["O", 0.5326, 0.0183, 0.6114], ["O", 0.0864, 0.7088, 0.2456], ["O", 0.8647, 0.5289, 0.532], ["O", 0.2957, 0.7263, 0.7494], ["La", 0.8844, 0.4229, 0.242], ["O", 0.3264, 0.1943, 0.4019], ["O", 0.147, 0.6169, 0.5195], ["La", 0.7632, 0.8787, 0.7156], ["La", 0.7436, 0.2564, 0.6369], ["O", 0.0344, 0.0614, 0.5901], ["La", 0.4057, 0.5806, 0.742], ["O", 0.2235, 0.0406, 0.4965], ["O", 0.4973, 0.7599, 0.2855], ["O", 0.9576, 0.3878, 0.4567], ["O", 0.4449, 0.0212, 0.7607], ["O", 0.1404, 0.4021, 0.8987], ["O", 0.2244, 0.8332, 0.8465], ["O", 0.9989, 0.3814, 0.6016], ["O", 0.7824, 0.7914, 0.3195], ["O", 0.7625, 0.021, 0.3788], ["O", 0.8297, 0.5068, 0.8903], ["La", 0.704, 0.6166, 0.4955], ["O", 0.6839, 0.2289, 0.3865], ["La", 0.7131, 0.5765, 0.8232], ["O", 0.494, 0.497, 0.3518], ["Zr", 0.9899, 0.6006, 0.4586], ["O", 0.1691, 0.6973, 0.4122], ["Zr", 0.723, 0.8946, 0.8457], ["La", 0.0568, 0.2455, 0.6704], ["O", 0.3321, 0.3869, 0.6621], ["O", 0.1593, 0.4086, 0.7372], ["O", 0.299, 0.2882, 0.2822], ["Zr", 0.3969, 0.8582, 0.8126], ["Zr", 0.0332, 0.5951, 0.5873], ["H", 0.1881, 0.4915, 0.2148], ["H", 0.1415, 0.7602, 0.2151], ["H", 0.383, 0.3461, 0.2622], ["H", 0.5226, 0.7414, 0.2509], ["H", 0.5609, 0.9937, 0.9049], ["H", 0.401, 0.6354, 0.8666], ["H", 0.7852, 0.4813, 0.9247], ["H", 0.2042, 0.4095, 0.9263]]}, "structure_after_r2scan": {"lattice_angstrom": [[10.97, 0.0, 0.0], [-5.485, 9.5, 0.0], [0.0, 0.0, 25.134]], "sites_fractional": [["W", 0.1319, 0.7171, 0.0642], ["S", 0.7981, 0.3801, 0.0019], ["S", 0.7969, 0.3826, 0.1247], ["W", 0.2997, 0.0503, 0.0635], ["S", 0.9671, 0.7185, 0.0013], ["S", 0.9649, 0.7169, 0.1265], ["W", 0.1333, 0.2166, 0.0633], ["S", 0.7997, 0.8832, 0.0009], ["S", 0.7989, 0.8822, 0.1264], ["W", 0.2996, 0.5496, 0.0635], ["S", 0.9661, 0.216, 0.001], ["S", 0.9656, 0.215, 0.1261], ["W", 0.4654, 0.8814, 0.0638], ["S", 0.132, 0.5512, 0.0018], ["S", 0.1326, 0.5502, 0.126], ["W", 0.4674, 0.3828, 0.0635], ["S", 0.1327, 0.0498, 0.0009], ["S", 0.1334, 0.0503, 0.1259], ["W", 0.6329, 0.7161, 0.0632], ["S", 0.3008, 0.3829, 0.0013], ["S", 0.3009, 0.3829, 0.1258], ["W", 0.7993, 0.0487, 0.0637], ["S", 0.4662, 0.7158, 0.0008], ["S", 0.4663, 0.7153, 0.1262], ["W", 0.6305, 0.2138, 0.0638], ["S", 0.2992, 0.8825, 0.0013], ["S", 0.2996, 0.8836, 0.1263], ["W", 0.7996, 0.5509, 0.0632], ["S", 0.4661, 0.2157, 0.0007], ["S", 0.4657, 0.2159, 0.1264], ["W", 0.9659, 0.8837, 0.0639], ["S", 0.6329, 0.5498, 0.0005], ["S", 0.6335, 0.5501, 0.126], ["W", 0.9664, 0.3825, 0.0636], ["S", 0.6318, 0.0479, 0.0013], ["S", 0.6322, 0.0481, 0.1264], ["O", 0.6737, 0.7231, 0.8865], ["O", 0.3033, 0.3267, 0.5529], ["La", 0.371, 0.8759, 0.6805], ["O", 0.1434, 0.406, 0.2348], ["La", 0.241, 0.655, 0.3192], ["La", 0.3737, 0.5667, 0.5952], ["La", 0.0861, 0.8947, 0.7856], ["O", 0.553, 0.3755, 0.4673], ["O", 0.256, 0.3394, 0.4475], ["O", 0.8098, 0.0615, 0.6571], ["O", 0.6774, 0.2549, 0.276], ["O", 0.4689, 0.7338, 0.395], ["La", 0.7677, 0.2216, 0.799], ["Zr", 0.0714, 0.9181, 0.6457], ["O", 0.9776, 0.4684, 0.3252], ["La", 0.6512, 0.9096, 0.4553], ["O", 0.1295, 0.8207, 0.7009], ["O", 0.9832, 0.7674, 0.4654], ["O", 0.8855, 0.5241, 0.6476], ["Zr", 0.299, 0.3147, 0.3629], ["O", 0.3559, 0.686, 0.8667], ["La", 0.024, 0.2454, 0.5205], ["O", 0.814, 0.4942, 0.424], ["O", 0.2925, 0.0707, 0.639], ["O", 0.5913, 0.8335, 0.7847], ["O", 0.8215, 0.5485, 0.2591], ["O", 0.963, 0.6394, 0.7947], ["Zr", 0.7166, 0.5566, 0.6536], ["La", 0.7051, 0.4182, 0.3387], ["La", 0.0824, 0.5932, 0.8708], ["O", 0.4881, 0.7229, 0.5239], ["La", 0.0402, 0.5416, 0.7294], ["O", 0.3904, 0.9076, 0.3289], ["O", 0.9899, 0.4048, 0.8165], ["O", 0.8903, 0.0977, 0.833], ["O", 0.4748, 0.2018, 0.5481], ["Zr", 0.4142, 0.276, 0.6126], ["O", 0.8893, 0.181, 0.277], ["O", 0.5846, 0.3255, 0.6624], ["La", 0.632, 0.0421, 0.3098], ["O", 0.0784, 0.8368, 0.3398], ["O", 0.7739, 0.1169, 0.5274], ["O", 0.5254, 0.7398, 0.6576], ["La", 0.0691, 0.1474, 0.2518], ["O", 0.9904, 0.9142, 0.2318], ["La", 0.9642, 0.2791, 0.3692], ["O", 0.585, 0.5175, 0.5921], ["O", 0.6572, 0.5957, 0.7233], ["La", 0.3637, 0.9506, 0.5458], ["Zr", 0.9598, 0.7524, 0.2741], ["Zr", 0.6038, 0.692, 0.352], ["O", 0.0223, 0.012, 0.7064], ["La", 0.2934, 0.9446, 0.3989], ["O", 0.4839, 0.9955, 0.4666], ["O", 0.5957, 0.994, 0.8641], ["O", 0.2232, 0.1347, 0.8002], ["O", 0.6427, 0.3354, 0.8027], ["La", 0.6913, 0.2585, 0.4727], ["O", 0.8445, 0.7741, 0.6447], ["O", 0.431, 0.4358, 0.8], ["Zr", 0.0162, 0.9231, 0.5208], ["O", 0.8421, 0.829, 0.7987], ["O", 0.7038, 0.7268, 0.4237], ["Zr", 0.3543, 0.2438, 0.4842], ["O", 0.0934, 0.1556, 0.3457], ["O", 0.8009, 0.8268, 0.5288], ["La", 0.1344, 0.2835, 0.8245], ["O", 0.0876, 0.8062, 0.5787], ["O", 0.8609, 0.2942, 0.7139], ["La", 0.941, 0.9119, 0.3872], ["La", 0.6952, 0.9045, 0.5889], ["O", 0.2164, 0.6467, 0.636], ["La", 0.438, 0.2484, 0.7578], ["O", 0.2268, 0.4566, 0.3617], ["O", 0.9872, 0.0502, 0.469], ["La", 0.3049, 0.5774, 0.4525], ["O", 0.5359, 0.002, 0.6114], ["O", 0.1126, 0.6912, 0.2423], ["O", 0.8756, 0.5108, 0.531], ["O", 0.302, 0.7145, 0.7544], ["La", 0.9087, 0.3954, 0.2405], ["O", 0.3502, 0.1831, 0.4018], ["O", 0.1638, 0.6128, 0.521], ["La", 0.7645, 0.8627, 0.7149], ["La", 0.7475, 0.2399, 0.6331], ["O", 0.0391, 0.0468, 0.5874], ["La", 0.4086, 0.567, 0.7374], ["O", 0.2302, 0.0261, 0.4944], ["O", 0.5123, 0.7439, 0.2841], ["O", 0.9832, 0.3783, 0.4564], ["O", 0.4575, 0.0192, 0.7596], ["O", 0.1556, 0.4147, 0.9033], ["O", 0.2308, 0.8396, 0.8438], ["O", 0.0085, 0.3673, 0.6007], ["O", 0.7943, 0.7415, 0.3203], ["O", 0.7526, 0.9632, 0.3707], ["O", 0.8522, 0.5444, 0.8963], ["La", 0.7147, 0.598, 0.4963], ["O", 0.7087, 0.2065, 0.3857], ["La", 0.7184, 0.5735, 0.8239], ["O", 0.5101, 0.4818, 0.3495], ["Zr", 0.0014, 0.5845, 0.4584], ["O", 0.1804, 0.6806, 0.4119], ["Zr", 0.7296, 0.8907, 0.8459], ["La", 0.0592, 0.2324, 0.6718], ["O", 0.3373, 0.3759, 0.6628], ["O", 0.1624, 0.3957, 0.7395], ["O", 0.3156, 0.2667, 0.2809], ["Zr", 0.4051, 0.8582, 0.8136], ["Zr", 0.0423, 0.5818, 0.5872], ["H", 0.2322, 0.4616, 0.2167], ["H", 0.1797, 0.7593, 0.2177], ["H", 0.403, 0.327, 0.263], ["H", 0.538, 0.7209, 0.2504], ["H", 0.5807, 0.0138, 0.9002], ["H", 0.4228, 0.6553, 0.8744], ["H", 0.801, 0.5197, 0.9292], ["H", 0.2501, 0.4749, 0.9157]]}, "definitions": "The barrier for holes is the channel's valence edge less the insulator's, and that for electrons is the insulator's conduction edge less the channel's. By our own rule, the glass's valence edge passes over one filled level for every 20 anions, which in oxides usually puts it 0.2 to 0.7 eV under the highest, and with nitrogen can put it further. Its conduction edge passes over up to as many empty levels that are spread over fewer than ten atoms.", "notes_on_the_results": {"caveats": ["Half or more of this design's stacks partly crystallised, so its mean barriers aren't those of a wholly amorphous insulator."]}, "run_times": ["r²SCAN and HSE06 on the channel in our DFT code, 2 runs (3 to 12 atoms): 22 to 28 s each on 16 vCPUs (AMD EPYC, Intel Xeon).", "melt, quench and vibrations of the glass with PET-MAD, 6 runs (98 atoms): 1,840 to 1,894 s each on 4 vCPUs (AMD EPYC).", "r²SCAN relaxation of the glass in our DFT code, 6 runs (98 atoms): 285 to 915 s each on 16 vCPUs (AMD EPYC, Intel Xeon).", "levels of the glass in our DFT code, once with HSE06 and twice with dielectric-dependent PBE0, 6 runs (98 atoms): 290 to 583 s each on 16 vCPUs (AMD EPYC).", "melt and quench of the film with PET-MAD, 16 runs (118 atoms): 759 to 1,712 s each on 4 vCPUs (AMD EPYC, Intel Xeon).", "relaxation of the sheet on the film with PET-MAD and D3, 16 runs (154 atoms): 319 to 630 s each on 4 vCPUs (AMD EPYC, Intel Xeon).", "r²SCAN+rVV10 relaxation of the stack in our DFT code, 16 runs (154 atoms): 95 to 404 s each on 16 vCPUs (AMD EPYC, Intel Xeon)."]}